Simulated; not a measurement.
{"formula": "Hf3RuN", "space_group": "Cmcm", "property": "plasma frequency and Fermi velocity", "method": {"name": "r²SCAN", "program": "The DFT code and BoltzTraP2 26.3.1", "known_error": "In our tests on 28 metals, its plasma frequencies missed the measured ones by 13% in the median and were mostly too high, most of all in the magnets Fe and FeSn, at 1.7 and 2.6 times the measured."}, "notes": ["BoltzTraP2 interpolated the bands from 1572 irreducible k-points. The sums over the Fermi surface are at 300 K, without spin–orbit coupling. The plasma frequency is Drude's, unscreened. All electrons are taken to have one mean free path λ, which isn't calculated. Correlations that make electrons heavier are left out."], "values": {"plasma_frequency_eV": 2.68, "rms_fermi_velocity_1e5_m_per_s": 2.27, "resistivity_times_mean_free_path_1e-16_ohm_m2": 17.5, "lowest_plasma_frequency_eV": 1.72, "highest_plasma_frequency_eV": 3.52, "resistivity_times_mean_free_path_along_best_axis_1e-16_ohm_m2": 11.0, "resistivity_times_mean_free_path_along_worst_axis_1e-16_ohm_m2": 34.3}, "structure": {"cell": {"a": 3.25, "b": 11.496, "c": 8.665}, "sites": [["Hf", "4c", 0, 0.055, 0.25], ["Hf", "8f", 0, 0.3682, 0.0583], ["Ru", "4c", 0, 0.7432, 0.25], ["N", "4a", 0, 0, 0]], "relaxed_in": "r²SCAN", "starting_structure": "a calculated one, made by putting other elements into a structure from the Materials Project or the Crystallography Open Database and relaxing it with the learned potential PET-OMat"}, "ground_state": {"method": "r²SCAN", "program": "dft", "energy_above_hull_meV_per_atom": 62, "magnetic_order": "none"}, "notes_on_the_results": {"notes": ["The plasma frequency is 3.52 eV along a, 2.49 along c and 1.72 along b, with a root mean square of 2.68. On their own k-mesh, these sums have 0.87 states per eV and atom at the Fermi level.", "The resistivity times λ is 11.0 × 10⁻¹⁶ Ω m² along a, 19.6 along c and 34.3 along b, with a harmonic mean of 17.5."]}, "run_times": {"this_property": ["r²SCAN single point with band energies, 7 runs (10 atoms, 288 k-points): from 10 s (bands at 88 k-points) to 36 s (bands at 1,572 k-points) on 16 vCPUs (AMD EPYC), summing to 2.4 min.", "BoltzTraP2, band interpolation and Boltzmann transport, 4 runs (10 atoms, 6 bands): from 2 s (88 irreducible k-points) to 19 s (1,572 irreducible k-points) on 4 vCPUs (AMD EPYC), summing to 25 s.", "Together these used 39 vCPU-minutes."]}}